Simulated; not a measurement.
{"material": "amorphous SiO₂/largely crystalline HfO₂ with an oxide layer of 50% Ce and 50% Nb", "family": "dipole layers between amorphous silica and largely crystalline hafnia", "design": {"dopant": "Nb", "codopant": "Ce", "share": 50}, "added_cations_1e14_per_cm2": {"Ce": 3.63, "Nb": 3.63}, "method": "Learned potentials made this structure. NEP89 quenched the two films, and PET-MAD relaxed them, and then, with every mass set to 25 u, melted the middle of the stack at 5000 K, held it at 3200 K for 4.5 ps, cooled it to 1400 K in 9 ps and then to 100 K, and relaxed it. r²SCAN at 500 eV (PAW, Γ point, dipole correction) then relaxed it for up to 12 steps, towards 0.12 eV/Å. Atoms tagged 0 stayed where the potentials put them, and those tagged 2 moved as one body. The undoped stacks' and crystalline oxides' values were calculated beforehand in the DFT code, with the same PAW files. A threshold shift is the vacuum step of a blank, which is the same stack with a layer of HfO₂, less this stack's.", "check_against_measurements": "This method missed its check: for six elements, differences between mean shifts were 0.32 V off, where 0.25 was allowed and predicting no change gives 0.44. That supports a large change's direction, and not its size. The other quantities are unchecked. No measured shift was compared for Ce. No measured shift was compared for Nb.", "limits": "There is no silicon channel, gate metal or fixed charge, and the layer was put at the interface by hand. The potentials have no explicit long-range electrostatics. PET-MAD's energies favour large dipoles more than r²SCAN's do, so it probably exaggerates differences between layers. The slab's free faces can set its gap. The melt's height is fixed by an assumed volume for each oxide, which the added thickness mostly repeats.", "note": "This is one small glass. Its step scatters from glass to glass by 0.6 to 1.2 V, depending on the layer, so only the mean of many is a prediction. A state's shares are as the DFT code divides it among the atoms, and another division would give other shares.", "zero_of_the_shifts": "The blank only adds HfO₂ to HfO₂, which should shift nothing, yet its vacuum step lies 0.26 ± 0.05 V from that of the stack with no layer, for an unknown cause. So the zero of these shifts is unsure by about that much, and those from the blank were mostly more negative than the measured ones.", "threshold_shift_of_all_cells_V": {"mean": -0.477, "standard_error": 0.052, "cells": 123, "mean_from_the_stack_with_no_layer": -0.204}, "r2SCAN": {"vacuum_step_hafnia_less_silica_eV": -1.258, "slab_gap_eV": 1.522, "highest_filled_state_shares": {"Si": 0.0, "O": 0.94, "Hf": 0.06, "Ce": 0.01, "Nb": 0.0}, "lowest_empty_state_shares": {"Si": 0.0, "O": 0.04, "Hf": 0.0, "Ce": 0.96, "Nb": 0.0}, "threshold_shift_V": -0.268, "largest_force_left_eV_per_angstrom": 0.106, "dopants": {"Ce": {"effective_coordination_number": 4.9, "oxygen_bond_angstrom": 2.222, "share_of_its_oxygens_on_Si": 0.26, "share_of_its_oxygens_on_Hf": 0.58}, "Nb": {"effective_coordination_number": 4.94, "oxygen_bond_angstrom": 1.926, "share_of_its_oxygens_on_Si": 0.18, "share_of_its_oxygens_on_Hf": 0.47}}, "Si_O_Si_bridges": 42, "oxygens_on_one_Si": 12, "O_O_bonds": 0}, "structure_from_the_learned_potentials": {"cell_angstrom": [10.5, 10.5, 30.0], "elements": "Si Si O O Si O Si O Si Si O O O O O O Si O O Si O O Si O O O O O Si O O O O Si O O Si Si O O Si O Si Si O O Si Si O O O O O O Si O O O O O O O Si O O Si O Si Si O O Si O O O Hf Hf O Hf Hf O Hf Hf O O O O O O Hf O O O O O O O O O Hf Hf O O O Hf Hf O O O Hf O O O O Hf O Hf O O Hf Hf O Hf Hf Hf Hf O O O O O Hf O Hf O O O O O Hf O O O Hf O O Ce O Ce Ce O O Ce O Nb O O Nb O O O O O O O Nb O O Nb O", "tags": "10101111000111100010000110110000000110011110001110101001110001100001000111221222111212212211122122212112111212222121112212112121112222112121112211111111111111111111111111", "positions_angstrom": [[0.69, 3.675, 11.912], [3.743, 7.962, 6.299], [8.584, 1.526, 14.863], [6.683, 7.696, 8.194], [9.74, 6.381, 12.037], [1.316, 7.921, 9.584], [6.93, 10.21, 11.962], [2.703, 5.619, 9.352], [7.82, 4.75, 7.352], [2.595, 2.684, 7.628], [5.491, 1.182, 6.465], [4.599, 3.18, 12.877], [8.172, 6.168, 12.457], [6.263, 0.46, 13.221], [5.914, 10.131, 10.685], [7.615, 5.301, 8.87], [2.109, 6.927, 8.608], [10.08, 1.79, 8.465], [6.316, 6.791, 10.611], [6.416, 6.373, 9.078], [4.412, 10.348, 8.427], [3.906, 3.559, 7.948], [4.159, 0.345, 6.891], [8.297, 0.54, 11.587], [7.304, 8.655, 12.29], [9.396, 4.462, 7.189], [0.572, 6.996, 16.098], [4.176, 1.543, 10.69], [6.806, 7.455, 6.582], [1.114, 6.364, 7.476], [6.284, 1.548, 8.962], [2.072, 2.208, 9.065], [2.573, 7.153, 5.447], [4.028, 4.717, 9.068], [5.128, 5.672, 8.416], [0.114, 3.446, 10.413], [10.194, 8.038, 9.673], [6.64, 1.864, 7.396], [7.368, 5.939, 6.327], [0.797, 4.344, 15.274], [1.554, 5.666, 15.834], [0.299, 5.182, 12.264], [9.842, 0.043, 11.546], [9.496, 8.738, 6.654], [3.752, 9.564, 5.999], [1.523, 3.654, 6.955], [3.839, 2.945, 11.469], [0.569, 2.087, 9.671], [4.422, 4.117, 10.5], [0.493, 5.216, 5.259], [10.373, 7.497, 12.993], [6.892, 3.44, 7.119], [2.27, 3.27, 11.842], [9.544, 8.254, 8.215], [1.056, 6.641, 5.884], [9.681, 6.716, 10.442], [9.79, 9.252, 10.6], [0.455, 0.977, 10.824], [3.296, 7.754, 7.863], [2.926, 1.389, 6.738], [8.011, 1.134, 6.999], [10.43, 2.816, 13.081], [3.457, 3.865, 17.233], [10.473, 7.84, 5.702], [5.292, 7.533, 5.966], [9.605, 1.288, 6.971], [10.063, 10.273, 6.589], [5.143, 0.644, 9.697], [0.107, 3.94, 6.251], [7.954, 8.522, 6.112], [10.096, 2.412, 5.862], [6.859, 7.098, 12.11], [0.45, 0.409, 19.003], [9.555, 9.28, 15.752], [1.897, 3.979, 22.924], [8.616, 0.478, 24.306], [4.11, 4.148, 20.602], [4.615, 7.484, 22.73], [3.37, 0.48, 24.315], [6.031, 2.23, 23.205], [0.471, 8.082, 18.673], [7.971, 0.214, 16.309], [1.397, 2.268, 19.139], [9.867, 3.982, 22.72], [8.585, 5.914, 20.952], [9.866, 0.481, 22.724], [4.666, 2.233, 24.682], [5.839, 9.237, 21.111], [4.616, 0.484, 22.728], [0.783, 5.73, 23.206], [8.417, 9.277, 17.886], [4.444, 3.95, 18.557], [5.393, 2.282, 20.868], [9.864, 7.481, 22.721], [1.896, 7.482, 22.926], [6.118, 7.548, 19.03], [9.914, 2.233, 24.68], [7.474, 9.231, 24.73], [7.473, 5.726, 24.735], [7.125, 9.393, 19.501], [6.03, 9.23, 23.208], [2.644, 6.241, 14.758], [5.612, 0.161, 18.911], [2.223, 2.23, 24.741], [10.008, 7.382, 20.519], [9.748, 0.286, 20.625], [0.561, 5.726, 21.071], [2.224, 9.231, 24.74], [2.837, 10.025, 17.383], [3.368, 7.48, 24.317], [7.145, 0.48, 22.914], [4.616, 3.988, 22.73], [1.896, 0.48, 22.927], [8.478, 1.512, 17.672], [0.783, 2.23, 23.209], [8.658, 8.928, 20.695], [4.447, 7.46, 20.514], [5.806, 5.693, 20.963], [9.915, 9.226, 24.68], [8.619, 7.476, 24.307], [9.791, 4.142, 20.609], [7.472, 2.228, 24.729], [4.526, 0.412, 20.631], [2.041, 9.406, 19.286], [0.782, 9.229, 23.209], [7.233, 5.728, 19.528], [7.146, 3.98, 22.915], [2.441, 5.168, 17.144], [8.362, 6.832, 16.134], [5.574, 6.395, 15.938], [7.142, 7.478, 22.922], [3.368, 3.98, 24.316], [9.914, 5.727, 24.677], [8.619, 3.977, 24.305], [2.567, 2.469, 17.408], [0.08, 2.178, 21.014], [4.665, 5.731, 24.692], [3.759, 1.202, 15.02], [2.222, 5.731, 24.736], [0.323, 8.861, 14.283], [3.322, 9.128, 20.852], [7.884, 3.758, 19.903], [4.667, 9.233, 24.686], [6.028, 5.728, 23.213], [8.864, 6.799, 18.705], [3.502, 7.922, 18.666], [6.83, 2.285, 18.657], [2.844, 0.77, 19.701], [4.77, 8.32, 16.979], [5.746, 2.096, 14.506], [10.368, 10.262, 13.033], [5.615, 6.749, 13.063], [4.505, 5.348, 14.165], [0.65, 1.562, 15.765], [7.279, 5.302, 15.991], [6.265, 9.415, 16.302], [2.478, 3.189, 20.475], [10.0, 2.843, 14.93], [2.02, 9.636, 14.896], [6.968, 4.701, 17.716], [6.31, 1.573, 16.441], [3.282, 5.927, 20.632], [4.256, 3.789, 15.825], [6.492, 4.361, 14.503], [8.774, 4.09, 15.671], [2.355, 0.666, 15.974], [7.903, 0.768, 20.07], [0.657, 9.185, 21.034], [9.614, 7.833, 17.246], [0.13, 3.762, 18.888]]}, "structure_after_r2SCAN": {"cell_angstrom": [10.5, 10.5, 30.0], "elements": "Si Si O O Si O Si O Si Si O O O O O O Si O O Si O O Si O O O O O Si O O O O Si O O Si Si O O Si O Si Si O O Si Si O O O O O O Si O O O O O O O Si O O Si O Si Si O O Si O O O Hf Hf O Hf Hf O Hf Hf O O O O O O Hf O O O O O O O O O Hf Hf O O O Hf Hf O O O Hf O O O O Hf O Hf O O Hf Hf O Hf Hf Hf Hf O O O O O Hf O Hf O O O O O Hf O O O Hf O O Ce O Ce Ce O O Ce O Nb O O Nb O O O O O O O Nb O O Nb O", "tags": "10101111000111100010000110110000000110011110001110101001110001100001000111221222111212212211122122212112111212222121112212112121112222112121112211111111111111111111111111", "positions_angstrom": [[0.763, 3.493, 12.005], [3.743, 7.962, 6.299], [8.85, 0.942, 14.882], [6.683, 7.696, 8.194], [9.866, 6.242, 11.995], [1.332, 7.956, 9.557], [6.977, 10.093, 11.86], [2.706, 5.621, 9.357], [7.82, 4.75, 7.352], [2.595, 2.684, 7.628], [5.491, 1.182, 6.465], [4.732, 3.031, 12.899], [8.292, 6.117, 12.401], [6.291, 0.319, 13.116], [5.962, 10.035, 10.593], [7.615, 5.301, 8.87], [2.109, 6.927, 8.608], [10.08, 1.79, 8.465], [6.338, 6.743, 10.627], [6.416, 6.373, 9.078], [4.412, 10.348, 8.427], [3.906, 3.559, 7.948], [4.159, 0.345, 6.891], [8.331, 0.453, 11.502], [7.35, 8.564, 12.262], [9.396, 4.462, 7.189], [0.812, 6.147, 16.443], [4.224, 1.483, 10.698], [6.806, 7.455, 6.582], [1.114, 6.364, 7.476], [6.284, 1.548, 8.962], [2.072, 2.208, 9.065], [2.573, 7.153, 5.447], [4.028, 4.717, 9.068], [5.128, 5.672, 8.416], [0.134, 3.256, 10.534], [10.207, 7.926, 9.653], [6.64, 1.864, 7.396], [7.368, 5.939, 6.327], [1.116, 3.643, 15.46], [1.865, 4.956, 16.048], [0.296, 4.976, 12.378], [9.857, -0.093, 11.46], [9.496, 8.738, 6.654], [3.752, 9.564, 5.999], [1.523, 3.654, 6.955], [3.928, 2.879, 11.5], [0.59, 1.983, 9.669], [4.418, 4.081, 10.503], [0.493, 5.216, 5.259], [10.581, 7.374, 12.896], [6.892, 3.44, 7.119], [2.354, 3.162, 11.903], [9.544, 8.254, 8.215], [1.056, 6.641, 5.884], [9.871, 6.515, 10.381], [9.703, 9.027, 10.67], [0.496, 0.73, 10.661], [3.296, 7.754, 7.863], [2.926, 1.389, 6.738], [8.011, 1.134, 6.999], [10.575, 2.531, 13.135], [3.84, 3.204, 17.301], [10.473, 7.84, 5.702], [5.292, 7.533, 5.966], [9.605, 1.288, 6.971], [10.063, 10.273, 6.589], [5.172, 0.607, 9.684], [0.107, 3.94, 6.251], [7.954, 8.522, 6.112], [10.096, 2.412, 5.862], [6.938, 6.998, 12.115], [0.818, -0.174, 19.043], [9.907, 8.735, 15.794], [2.279, 3.356, 22.961], [8.999, -0.145, 24.343], [4.509, 3.5, 20.662], [4.998, 6.86, 22.767], [3.752, -0.143, 24.352], [6.413, 1.606, 23.242], [0.777, 7.583, 18.698], [8.25, -0.334, 16.338], [1.794, 1.648, 19.212], [10.25, 3.359, 22.757], [8.972, 5.313, 20.983], [10.249, -0.142, 22.76], [5.048, 1.61, 24.719], [6.204, 8.624, 21.161], [4.998, -0.14, 22.765], [1.166, 5.107, 23.242], [8.63, 8.69, 17.873], [4.839, 3.214, 18.613], [5.804, 1.638, 20.893], [10.247, 6.858, 22.758], [2.278, 6.859, 22.962], [6.474, 6.952, 19.094], [10.296, 1.609, 24.717], [7.856, 8.608, 24.766], [7.856, 5.103, 24.772], [7.532, 8.777, 19.587], [6.413, 8.607, 23.244], [2.872, 5.613, 14.943], [5.976, -0.528, 18.914], [2.606, 1.607, 24.778], [10.391, 6.777, 20.548], [10.131, -0.32, 20.671], [0.944, 5.12, 21.091], [2.607, 8.608, 24.777], [3.132, 9.384, 17.297], [3.751, 6.857, 24.354], [7.528, -0.143, 22.951], [4.998, 3.364, 22.767], [2.278, -0.143, 22.964], [8.821, 0.953, 17.705], [1.165, 1.606, 23.246], [9.056, 8.324, 20.765], [4.814, 6.834, 20.553], [6.194, 5.077, 21.008], [10.297, 8.603, 24.717], [9.002, 6.853, 24.344], [10.172, 3.535, 20.645], [7.855, 1.604, 24.766], [4.902, -0.226, 20.658], [2.403, 8.805, 19.303], [1.164, 8.606, 23.246], [7.613, 5.15, 19.572], [7.528, 3.357, 22.952], [2.808, 4.48, 17.312], [8.65, 6.314, 16.123], [5.863, 5.94, 16.022], [7.525, 6.855, 22.959], [3.751, 3.357, 24.353], [10.297, 5.104, 24.714], [9.001, 3.354, 24.342], [2.918, 1.821, 17.411], [0.482, 1.566, 21.055], [5.048, 5.108, 24.729], [4.041, 0.735, 15.02], [2.605, 5.108, 24.773], [0.467, 8.801, 14.117], [3.686, 8.509, 20.88], [8.28, 3.177, 19.894], [5.05, 8.609, 24.723], [6.411, 5.104, 23.25], [9.205, 6.249, 18.739], [3.869, 7.351, 18.692], [7.171, 1.705, 18.691], [3.263, 0.125, 19.645], [5.192, 7.878, 17.09], [5.968, 1.764, 14.598], [10.435, 10.211, 12.944], [5.77, 6.573, 13.13], [4.783, 5.034, 14.211], [0.917, 0.91, 15.697], [7.559, 4.813, 16.038], [6.557, 8.932, 16.106], [2.917, 2.481, 20.579], [10.251, 2.302, 14.978], [2.276, 9.183, 14.724], [7.261, 4.173, 17.75], [6.621, 1.065, 16.507], [3.68, 5.277, 20.63], [4.644, 3.267, 15.893], [6.766, 4.001, 14.476], [8.995, 3.515, 15.699], [2.654, 0.108, 15.948], [8.287, 0.152, 20.096], [1.049, 8.58, 21.066], [9.959, 7.261, 17.254], [0.545, 3.15, 18.944]]}, "run_times": ["melt and quench of 2 cells with the learned potential PET-MAD, 64 runs (170 atoms): 2,594 to 6,460 s each on 4 vCPUs (AMD EPYC, Intel Xeon).", "r²SCAN relaxation, 128 runs (170 atoms): 470 to 13,228 s each on 16 vCPUs (AMD EPYC, Intel Xeon).", "HSE06 single point, 4 runs (170 atoms): 803 to 1,091 s each on 16 vCPUs (AMD EPYC)."]}